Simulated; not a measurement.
{"film": "amorphous Ga–Zn oxide (Ga:Zn = 1:5)", "defect": "one H in an oxygen vacancy", "method": "Plane-wave PAW DFT in VASP 6.6.1, with the potentials In_d, Ga_d_GW, Zn, O and H, at 450 eV, in a periodic amorphous cell of about 72 metal atoms, made self-consistent at the one k-point (¼, ¼, ¼). Each run begins with a rough one in PBEsol, which in a charged cell gives a BRMIX warning, as it starts from neutral atoms. Every run is a single point at a structure that r²SCAN relaxed in our DFT code, in a cell that a learned potential had quenched. A defect's structure is a minimum from a search about one site. It needn't be the lowest there, nor its charge the stable one. The cell has one defect for about 100 O, and a uniform background cancels any charge. Its O are matched to the perfect film's by the least movement, which also names any vacant site, and a distance from the defect is from the nearest of that site and its H. r²SCAN and LAK are meta-GGAs, and HSE06 is a screened hybrid. A shift is a core electron's binding energy, as XPS sees it, less its element's mean in the perfect cell. An initial-state shift has no hole, and is that of the depth of r²SCAN's 1s level, for the metals too. A shift with the hole comes from the cost in total energy of taking an electron from one atom's O 1s, In 3d, Ga 2p or Zn 2p shell and out of the cell, while the valence electrons relax, without spin, and the atoms and the other core electrons are held. That cost less the 1s level's depth is set against its mean over eight O, or two atoms of that metal, drawn at random from the perfect cell, and the difference is added to the initial-state shift. A defect's cell is aligned with the perfect one on the levels of the half of the atoms that lie furthest from the defect. The atoms described are any hydroxyl's O, the nearest metal to any H on metal and, where electrons are trapped, the nearby metal or pair of metals whose spheres gain most s electrons in r²SCAN. Beside an H, those must also match the metals that hold the electrons in our DFT code. If that leaves no O or no metal, the most changed one is added, which is that within 4 Å whose 1s level the defect moves most, up or down. In, Ga and Zn count as bonded to O within 2.65, 2.35 and 2.5 Å, and to H within 2.45, 2.2 and 2.25, and H to O within 1.3.", "film's_making": "The film is modelled by 7 cubic, periodic and stoichiometric cells of 150 atoms, with no surface and no hydrogen of their own. A learned potential cooled each from a melt, at 30 K/ps from 1,900 to 700 K, at no pressure. Most compositions were cooled more slowly, but those like this one then tend to crystallise. 1 more of this film's cells was dropped for beginning to crystallise. r²SCAN relaxed the cells to zero pressure, though a cube keeps a shear stress of about 1 GPa, and aged them: it put a vacancy (neutral, and +2) or a proton at each O, or a hydride beside each metal atom, relaxed, undid that and relaxed again, and kept any form that was over 0.04 eV lower with no O–O or metal–metal bond. A wider search can still find lower ones. A sputtered or ALD film isn't made so, and its structure may differ.", "known_errors": "An initial-state shift can have the wrong sign beside a defect: in our first 450 or so defects, r²SCAN's hole added 0.4 to 1.0 eV at a hydroxyl, and took 0.3 to 1.0 eV from a metal with trapped electrons, 0.2 ± 0.1 from a hydride's metal and 0.1 ± 0.2 from an O beside a vacancy. Beside a charged defect that was alone, with no free carriers, the shifts would be roughly 0.2 eV higher for each positive charge and lower for each negative one, which can be 100% of them, and that isn't added. The few drawn atoms leave the zero of the shifts with a hole unsure by about 0.04 eV, or 8% of a shift of 0.5 eV. In five defects' cells, a cutoff of 600 eV or four k-points moved r²SCAN's shifts by at most 0.01 eV, or 2% of their mean size. Between gases, such shifts were within about 5% of those of PySCF with all electrons, though each metal had only two or three gases. No larger cell was tried, and no second code has repeated a film.", "lab_check": "Against hydroxyls' measured O 1s shifts in eight crystalline hydroxides and oxyhydroxides, r²SCAN's were 14% (0.16 eV) off on average, mostly too small, which passes our bar of 25%. LAK's and HSE06's were 12% off. In amorphous InGaZnO₄, ZnGa₂O₄ and ZnAl₂O₄, seven separations of O 1s from a metal's line, less the same in that metal's own oxide, were 92% (0.23 eV) off in r²SCAN, which misses that bar, though the sources themselves scatter by 0.1 to 0.3 eV. The shifts of metal–metal bonds in GaSe and InSe had the right sign and were 33% too small, but are too few for a test. No shift at a vacancy or a hydride was checked.", "series": "XPS shifts: single H atoms in oxygen vacancies in amorphous Ga–Zn oxide (Ga:Zn = 1:5)", "cell": {"name": "cell 5, site 116", "atoms_with_no_defect": "Ga12 Zn60 O78", "side_Å": 12.34, "film's_density_g/cm³": 5.27}, "charge": "−1", "hydrogen_is": "H on metal", "metals_about_the_vacant_site_in_the_perfect_film": "GaZn3", "atoms_within_4_Å_of_the_defect_or_described_below,_by_their_numbers_in_this_cell,_xyz_in_Å": "the vacant site: 0.92 -0.03 -0.30; H 149: 0.00 0.00 0.00; Ga 1: 0.18 -1.58 -0.01; O 96: 1.75 -0.16 -1.85; Zn 68: 0.57 1.50 -1.12; Zn 21: 0.97 1.06 1.78; O 126: -1.00 0.95 1.98; O 141: 1.76 -2.39 0.21; O 146: 1.13 2.45 0.47; Zn 49: 3.03 -1.45 -1.00; O 78: -1.03 -2.22 1.25; Zn 25: -2.14 -0.62 1.63; O 122: -0.60 -2.21 -1.62; O 98: -1.37 2.39 -0.91; O 136: 2.29 -0.21 2.45; Zn 60: 0.80 -1.62 -2.95; O 102: -3.13 -0.38 -0.14; Zn 28: -1.55 2.65 1.05; Zn 34: -2.77 1.14 -1.30; Zn 23: -2.47 -1.51 -1.60; O 114: 4.22 -0.55 0.32; O 108: 0.54 2.08 -2.97; Zn 24: 1.90 0.79 -3.56; O 104: -2.36 -0.05 -2.88; Zn 57: 4.41 1.36 0.45; Ga 7: 3.94 -0.96 2.14; Ga 8: 3.42 -3.20 -2.56", "about_this_form": ["A wider search in r²SCAN has since found a lower form at this site and charge.", "In r²SCAN this form's highest filled level lies over the conduction edge or within 0.3 eV of it, so in a larger cell the band may take its electrons.", "Its H is bonded as at charge +1, and metals nearby trap the two further electrons. Except in Ga-rich films with no In, such forms nearly always lie over their site's form at +1 in HSE06, even with the Fermi level at the conduction edge."], "atoms": [{"line": "O 1s of atom 96", "is": "the most changed O within 4 Å", "neighbours_(and_how_many_O_each_metal_has)": "Zn at 1.97 Å (4 O), Zn at 2.00 Å (3 O), Zn at 2.06 Å (4 O), Zn at 2.16 Å (4 O)", "from_the_defect_Å": 1.76, "in_the_perfect_film": "Ga at 1.92 Å (4 O), Zn at 1.93 Å (4 O), Zn at 2.10 Å (4 O), Zn at 2.13 Å (4 O)", "moved_from_there_Å": 1.58, "initial-state_shift_in_r²SCAN_eV": -0.54, "of_which_the_change_from_the_perfect_film_eV": -0.73, "shift_with_the_hole_eV": {"r²SCAN": -0.88, "LAK": -0.9, "HSE06": -0.93}}, {"line": "Ga 2p of atom 1", "is": "the nearest metal to an H on metal", "neighbours": "O at 1.79, 1.86 and 1.90 Å; H at 1.59 Å; nearest metal Zn at 3.00 Å", "from_the_defect_Å": 1.59, "in_the_perfect_film": "O at 1.82, 1.83, 1.87 and 1.89 Å; nearest metal Zn at 2.63 Å", "moved_from_there_Å": 0.23, "initial-state_shift_in_r²SCAN_eV": 0.06, "of_which_the_change_from_the_perfect_film_eV": 0.02, "shift_with_the_hole_eV": {"r²SCAN": -0.14, "LAK": -0.14, "HSE06": -0.19}}, {"line": "Ga 2p of atom 8", "is": "a metal with a share of the trapped electrons", "neighbours": "O at 1.88, 1.89 and 1.97 Å; nearest metal Zn at 2.38 Å", "from_the_defect_Å": 4.63, "in_the_perfect_film": "O at 1.82, 1.83, 1.90 and 1.92 Å; nearest metal Zn at 2.81 Å", "moved_from_there_Å": 0.27, "s_electrons_gained_in_r²SCAN": 0.14, "initial-state_shift_in_r²SCAN_eV": -0.43, "of_which_the_change_from_the_perfect_film_eV": -0.58, "shift_with_the_hole_eV": {"r²SCAN": -0.86, "LAK": -0.89, "HSE06": -0.96}}, {"line": "Zn 2p of atom 49", "is": "a metal with a share of the trapped electrons", "neighbours": "O at 1.99, 1.99 and 2.00 Å; nearest metal Ga at 2.38 Å", "from_the_defect_Å": 2.64, "in_the_perfect_film": "O at 1.90, 1.93, 2.01 and 2.03 Å; nearest metal Ga at 2.63 Å", "moved_from_there_Å": 0.71, "s_electrons_gained_in_r²SCAN": 0.06, "initial-state_shift_in_r²SCAN_eV": 0.09, "of_which_the_change_from_the_perfect_film_eV": 0.07, "shift_with_the_hole_eV": {"r²SCAN": -0.51, "LAK": -0.57, "HSE06": -0.6}}], "other_atoms_within_4_Å": {"columns": "the atom (and its neighbours), its distance from the defect in Å, its initial-state shift in r²SCAN, and the change in that from the perfect film, in eV", "rows": ["Zn 68 (4 O and 1 H, was 4 O) 1.77 0.10 0.33", "Zn 21 (4 O, was 5 O) 2.28 0.03 0.40", "O 126 (Zn4) 2.42 -0.40 0.04", "O 141 (GaZn2) 2.56 -0.51 -0.19", "O 146 (GaZn2) 2.61 -0.12 0.27", "O 78 (GaZn3) 2.75 0.15 -0.19", "Zn 25 (4 O) 2.76 -0.12 0.04", "O 122 (GaZn3) 2.81 0.44 -0.20", "O 98 (Zn4) 2.90 -0.09 -0.16", "O 136 (GaZn2) 3.08 -0.22 0.08", "Zn 60 (4 O) 3.09 -0.14 -0.41", "O 102 (Zn4) 3.15 -0.05 -0.05", "Zn 28 (4 O) 3.24 -0.56 0.07", "Zn 34 (4 O) 3.26 -0.11 -0.08", "Zn 23 (4 O) 3.31 0.27 -0.04", "O 114 (GaZn3) 3.40 0.33 -0.29", "O 108 (Zn4) 3.42 -0.43 -0.46", "Zn 24 (4 O) 3.51 -0.23 -0.26", "O 104 (Zn4) 3.72 -0.17 -0.06", "Zn 57 (4 O) 3.83 0.29 -0.07", "Ga 7 (4 O) 3.99 0.01 0.03"]}, "initial-state_shifts_in_r²SCAN_of_the_cell's_77_O": {"mean_change_from_the_perfect_film_of_the_12_within_4_Å_eV": -0.16, "greatest_eV": {"here": 0.8, "at_the_same_sites_in_the_perfect_film": 0.86}, "number_over_+0.8_eV": {"here": 0, "at_the_same_sites_in_the_perfect_film": 2}}, "rough_addition_to_the_shifts_beside_the_defect_if_it_were_alone,_with_no_background_or_free_carriers,_as_a_point_charge_in_the_film's_calculated_static_permittivity_eV": -0.25, "mean_seconds_for_one_hole_on_16_vCPUs,_with_the_last_two_starting_from_r²SCAN's_orbitals": {"the start in PBEsol": 146, "r²SCAN": 198, "LAK": 254, "HSE06": 2018}, "run_times": ["r²SCAN ground state, with core levels and field gradients, in VASP, 2 runs (150 atoms): 395 to 409 s each on 16 vCPUs (AMD EPYC, Intel Xeon).", "single points with a core hole in r²SCAN, then LAK, then HSE06, in VASP, 4 runs (150 atoms): 1,726 to 3,227 s each on 16 vCPUs (AMD EPYC, Intel Xeon).", "LAK ground state, with core levels and field gradients, in VASP (150 atoms): 345 s on 16 vCPUs (Intel Xeon).", "HSE06 ground state, with core levels and field gradients, in VASP (150 atoms): 2,402 s on 16 vCPUs (Intel Xeon)."]}